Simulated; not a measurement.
{"formula": "BaSrRh4Sn2", "space_group": "P-6m2", "property": "optical response and colour of a metal", "method": {"name": "r²SCAN", "program": "dft", "known_error": "In our tests on 21 metals, its reflectance near 633 nm missed the measured one by 4 percentage points in the median, but by 19 to 28 in copper, TiN and AuAl₂, and in an earlier test by 38 in VN."}, "notes": ["The spectrum is that of independent particles, without local fields or spin–orbit coupling. The free electrons' damping isn't calculated, but taken as 0.1 eV. The transitions between bands are smeared by 0.1 eV, and their lifetimes, which would smooth peaks and dips, are left out.", "A reflectance is a flat surface's at normal incidence, and the colour is that of its mirror reflection in daylight. They and ε are means over polarisations. The film is free-standing and has that mean ε, and the sunlight is AM1.5G. The sphere is far smaller than the wavelength, and a value for a range is a mean over photon energy. The dip is the lowest clear local minimum from 390 to 750 nm, and its place is only rough.", "The lowest plasmon is taken as the first energy at which ε₁ rises through zero with an ε₂ under 2, or under 5 if that zero is sharp. The strongest peak of energy loss can lie far higher. Over 8 eV ε₁ often grazes zero, so the plasmon can be many eV wide, and another zero could have counted. Its energy hasn't been tested against measurement."], "values": {"unscreened_plasma_energy_of_free_electrons_eV": 3.95, "least_unscreened_plasma_energy_over_polarisations_eV": 1.54, "polarisation_of_plasmon_and_onset": "across c", "lowest_plasmon_eV": 10.52, "interband_onset_eV": null, "reflectance_percent": {"450 nm": 48, "550 nm": 46, "633 nm": 50, "650 nm": 52}, "permittivity_at_633_nm": {"ε1": -0.81, "ε2": 11}, "dip_in_reflectance": {"wavelength_nm": 510, "reflectance_percent": 45}, "interband_ε2": {"0.5 eV": 49, "0.75 eV": 35, "1 eV": 28, "1.25 eV": 18, "1.5 eV": 14, "2 eV": 11, "3 eV": 10, "5 eV": 3.0}, "plasmonic_quality_−ε1/ε2_at_633_nm": 0.07, "colour_CIELAB": {"L*": 74, "a*": 4, "b*": -1, "C*": 4}, "sunlight_absorbed_by_an_opaque_piece_percent": 45, "daylight_through_a_10_nm_film_percent": 36, "width_of_hyperbolic_range_eV": 0.0, "absorption_of_a_small_sphere_in_water_um2_per_um3": {"400 to 700 nm": 19, "700 to 1350 nm": 5.5}, "mean_interband_ε2_from_800_to_2500_nm": 28}, "structure": {"cell": {"a": 4.551, "c": 10.875}, "sites": [["Ba", "1a", 0, 0, 0], ["Sr", "1d", "1/3", "2/3", 0.5], ["Rh", "2g", 0, 0, 0.2938], ["Rh", "2h", "1/3", "2/3", 0.2212], ["Sn", "2i", "2/3", "1/3", 0.2587]], "relaxed_in": "r²SCAN", "starting_structure": "a calculated one from the Open Quantum Materials Database"}, "ground_state": {"method": "r²SCAN", "program": "dft", "energy_above_hull_meV_per_atom": 53, "magnetic_order": "none"}, "notes_on_the_results": {"notes": ["The free electrons' plasma energy is 3.95 eV (4.7 across c and 1.5 along c). The plasmon is given for light polarised across c, where the crystal conducts best. That polarisation's ε₁ first rises through zero at 4.98 eV, but with an ε₂ of 2.6 that is too damped to count as a plasmon. With such a loss a zero counts only if its width is under a fifth of its energy, and this one's width is 1.13 eV. The lowest zero that is sharp, or has little loss, is the plasmon at 10.52 eV.", "Up to 8 eV, the mean ε₂ of the transitions between bands has local peaks of 50 at 0.6 eV and 4.4 at 7.5 eV. For light polarised across c, the ε₂ of the transitions between bands is already over 1 at 0.3 eV, the lowest energy that is looked at, so no onset is given. A clear window, in which it stays under 1 just above the plasmon, is looked for only where the plasmon lies under 5 eV.", "At 633 nm, by axis, ε is −5.6 + 12i across c and 8.8 + 10i along c. Depending on the polarisation, it reflects 57% across c and 37% along c, a contrast of 20 points.", "Between 0.5 and 5 eV, a small sphere of it in water absorbs with its most prominent peak at 4.45 eV, where its cross-section for each volume is 102 μm² per μm³ and ε is −2.0 + 3.2i for the polarisation that absorbs most. The sphere's plasmon needs ε₁ near −3.5 and a small ε₂.", "From 0.36 eV to 3.54 eV, ε₁ is negative for one polarisation and positive for another, and that is the widest of several such stretches. But to count as hyperbolic it has to be larger in size than ε₂ in both, and no such range is 0.05 eV wide. Within that stretch it comes nearest at 1.24 eV, where ε is −21 + 22i across c and 17 + 13i along c."]}, "run_times": {"this_property": ["r²SCAN single point with independent-particle optics (8 atoms, 400 k-points, 145 bands, k·p interpolation between the k-points): 1.8 min on 4 vCPUs (AMD EPYC)."]}}